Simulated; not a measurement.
{"conductor": "Al3Zr (D023)", "space_group": "I4/mmm (139)", "shape": "a free-standing wire along [100]", "atoms_in_the_bare_cut's_repeat": "Al3Zr", "nominal_diameter_nm_at_r²SCAN's_lattice": 0.47, "series": ["The wires of Al3Zr (D023) along [100]"], "about": "The ballistic conductance counts the channels that are open along the current, with the atoms at rest. It's the most that this perfect periodic structure could pass, with ideal contacts, and isn't a resistivity: a real line conducts far less once it's longer than a mean free path, and roughness can scatter its surface's states most.", "method": "Plane-wave PAW DFT in VASP, in r²SCAN, PBEsol, RPBE and PBEsol+SOC, at 450 eV, with the datasets Al and Zr_sv, about 11 Å of vacuum and no dipole correction. The structure is r²SCAN's, and in PBEsol and RPBE it's scaled evenly to that method's own bulk volume, without being relaxed again. PBEsol+SOC adds spin–orbit coupling to PBEsol's converged potential, without further self-consistency. The self-consistent run, which gives the work function, has a Gaussian smearing of 0.06 eV, and k-points that span 60 Å or more. In its fixed potential we took the bands and their slopes at 79 k-points in r²SCAN, on a mesh that is 10 times as fine near the Fermi level. Our own script then continued each level linearly across its cell of that mesh, found the chemical potential at 300 K, and averaged the number of open channels over the electrons' energies. The bulk's values are calculated likewise, along the same direction. The nominal diameter and cross-section are those of a cylinder that holds the conductor's atoms at the bulk's mean volume for an atom. The excess energy is at 0 K, over as much of the bulk crystal as its atoms make. 1 fΩ m² is 10⁻¹⁵ Ω m², and one quantum is 77.5 µS.", "structure_found_by": "Of the round cuts of about this diameter through the crystal, we took the one that breaks the fewest bonds for its girth and keeps near the formula, by a count of bonds and not by DFT. It keeps r²SCAN's bulk lattice along its axis, in the shortest repeat. PBEsol relaxed all its atoms, both as cut and from a shaken start with no symmetry. The shaken one ended no lower, to within 4 meV, so r²SCAN then relaxed the other. Longer repeats and other packings weren't searched, so it needn't be the lowest form, and a real wire might reconstruct or break up. r²SCAN's relaxation has 0.1 eV of smearing, and k-points that span 80 Å or more. With those it also tried a start with parallel moments. The cell is 0.109 eV lower with moments, so it was relaxed again with them, and the other methods start from those. Each method's final run also started from larger moments, whose state is taken, with no further relaxation, if it's over 3 meV lower. r²SCAN was also searched again with its final run's settings, from parallel and mixed moments, and the lowest settled state is taken if it's over 3 meV lower, in that method alone and with no further relaxation. Another magnetic order may be lower still.", "tests": "Our sums gave free electrons' exact conductance within 1% in one, two and three dimensions, but they can miscount at a node or a small gap, usually upwards, unless the mesh there is very fine. Several metals' bulk conductances are within about 1% of those that a second code, our DFT code, gave by another method, and CoSi's and CuAl2's within 3%. A finer mesh moved most tested bulks' by at most about 1%. In six wires, of Cu, Ru, Mo, NiAl, CoSi and NbAs, a cutoff of 600 eV, 5 Å more vacuum or denser k-points in the self-consistent run moved r²SCAN's conductance by at most 1.3%, its excess energy by 0.2% and its work function by 0.09 eV (2%). Two other settings matter more. ", "lab_check": "The conductance hasn't been checked against measurements. The work functions missed our check, on 24 clean faces of ten elements, in films of 1.5 nm or more, against Derry, Kern and Worth's recommended values (as arXiv:1902.07811 quotes them). On average r²SCAN's were 0.28 eV (5.9%) off, PBEsol's 0.20 eV (4.2%) and RPBE's 0.41 eV (8.7%), mostly too low, where our mark was 5%. Their changes between faces were 38 to 43% off, against a mark of 35%, though about 89% had the right sign.", "doubts": ["Some of these results are doubtful; see the notes after them."], "results": {"r²SCAN": {"ballistic_conductance_along": {"[100]": {"in_quanta_of_2e2_over_h": 1.13, "per_area_of_the_cross_section_per_fOhm_m2": 0.508, "the_bulk's_per_fOhm_m2": 0.435, "over_the_bulk's": 1.17, "quanta_with_the_chemical_potential_shifted_by_eV": {"-0.2": 1.1, "-0.1": 1.22, "+0.1": 0.874, "+0.2": 1.35}, "percent_in_the_up_spin": 56, "conductivity_over_the_bulk's_if_all_states_had_one_lifetime": 0.652}}, "density_of_states_at_the_chemical_potential_per_eV_and_atom_of_the_conductor": 0.391, "the_bulk's_density_of_states": 0.238, "work_function_eV": 3.67, "excess_energy_eV_per_atom": 1.881, "excess_energy_per_nominal_surface_J_m2": 2.05, "moments_in_the_atoms'_spheres_muB": {"least": -0.06, "most": 0.59, "sum": 0.62}}, "PBEsol": {"lengths_scaled_by": 0.9977, "ballistic_conductance_along": {"[100]": {"in_quanta_of_2e2_over_h": 2.97, "per_area_of_the_cross_section_per_fOhm_m2": 1.34, "the_bulk's_per_fOhm_m2": 0.442, "over_the_bulk's": 3.04, "quanta_with_the_chemical_potential_shifted_by_eV": {"-0.2": 3.95, "-0.1": 3.12, "+0.1": 2.64, "+0.2": 1.83}, "conductivity_over_the_bulk's_if_all_states_had_one_lifetime": 2.08}}, "density_of_states_at_the_chemical_potential_per_eV_and_atom_of_the_conductor": 1.13, "the_bulk's_density_of_states": 0.256, "work_function_eV": 3.82, "excess_energy_eV_per_atom": 1.933, "excess_energy_per_nominal_surface_J_m2": 2.12, "moments_in_the_atoms'_spheres_muB": "none"}, "RPBE": {"lengths_scaled_by": 1.0113, "ballistic_conductance_along": {"[100]": {"in_quanta_of_2e2_over_h": 1.74, "per_area_of_the_cross_section_per_fOhm_m2": 0.768, "the_bulk's_per_fOhm_m2": 0.428, "over_the_bulk's": 1.8, "quanta_with_the_chemical_potential_shifted_by_eV": {"-0.2": 2.44, "-0.1": 2.64, "+0.1": 1.62, "+0.2": 1.99}, "percent_in_the_up_spin": 29, "conductivity_over_the_bulk's_if_all_states_had_one_lifetime": 0.978}}, "density_of_states_at_the_chemical_potential_per_eV_and_atom_of_the_conductor": 0.925, "the_bulk's_density_of_states": 0.261, "work_function_eV": 3.68, "excess_energy_eV_per_atom": 1.667, "excess_energy_per_nominal_surface_J_m2": 1.78, "moments_in_the_atoms'_spheres_muB": {"least": 0.0, "most": 0.25, "sum": 0.36}}, "PBEsol+SOC": {"lengths_scaled_by": 0.9977, "ballistic_conductance_along": {"[100]": {"in_quanta_of_2e2_over_h": 2.97, "per_area_of_the_cross_section_per_fOhm_m2": 1.34, "the_bulk's_per_fOhm_m2": 0.441, "over_the_bulk's": 3.05, "quanta_with_the_chemical_potential_shifted_by_eV": {"-0.2": 3.91, "-0.1": 3.12, "+0.1": 2.64, "+0.2": 1.82}, "conductivity_over_the_bulk's_if_all_states_had_one_lifetime": 2.08}}, "density_of_states_at_the_chemical_potential_per_eV_and_atom_of_the_conductor": 1.13, "the_bulk's_density_of_states": 0.256}}, "agreement_on_the_conductance_per_area": {"[100]": {"range_across_methods_as_percent_of_their_mean": 84, "it_is": "above the bulk's in every method"}}, "inside_the_wire": {"about": "In r²SCAN. The shares of the conductance along [100] weigh each state by its projections on the atoms' spheres, which favour d orbitals.", "a_bond_joins_atoms_of_the_ideal_cut_within_A": 3.4, "percent_of_the_bulk's_bonds_lost": 58, "mean_change_in_a_bond's_length_percent": -6.0, "widest_distance_across_between_nuclei_A": 2.7, "percent_of_atoms_that_lost_a_bond": 100, "percent_of_the_conductance_on_those": 100}, "structure_in_r²SCAN": {"repeat_A": [[3.998, 0.0, 0.0]], "currents'_directions": {"[100]": [1.0, 0.0, 0.0]}, "atoms_A": [["Zr", 0.0, 2.605, 5.158], ["Al", 1.999, 4.492, 5.158], ["Al", 1.999, 2.552, 7.046], ["Al", 0.0, 4.451, 7.059]], "their_moments_muB": [0.57, -0.06, -0.06, 0.15]}, "notes_on_the_results": {"doubts": ["It has moments in r²SCAN, unlike the bulk in these runs. r²SCAN tends to overestimate a metal's moments, so they may be too large or spurious.", "The methods differ by over half on the largest moment, which is part of their spread.", "In RPBE the conductance changes by over half within 0.1 eV of the chemical potential, so a small error in the levels would move it much."]}, "run_times": ["r²SCAN relaxation of a bulk crystal, in VASP, 2 runs (8 atoms): 1,002 to 1,015 s each on 16 vCPUs (Intel Xeon).", "r²SCAN bands of a bulk crystal, in VASP (8 atoms): 2,958 s on 32 vCPUs (AMD EPYC).", "PBEsol relaxation of a bulk crystal, in VASP, 2 runs (8 atoms): 116 to 493 s each on 16 vCPUs (AMD EPYC).", "PBEsol bands of a bulk crystal, in VASP (8 atoms): 1,042 s on 32 vCPUs (Intel Xeon).", "RPBE relaxation of a bulk crystal, in VASP, 2 runs (8 atoms): 124 to 1,514 s each on 16 vCPUs (AMD EPYC, Intel Xeon).", "RPBE bands of a bulk crystal, in VASP (8 atoms): 1,830 s on 32 vCPUs (AMD EPYC).", "PBEsol bands with spin–orbit coupling of a bulk crystal, in VASP (8 atoms): 4,928 s on 32 vCPUs (Intel Xeon).", "PBEsol relaxation of a wire, in VASP, 2 runs (4 atoms): 35 to 37 s each on 16 vCPUs (AMD EPYC).", "r²SCAN relaxation of a wire, in VASP, 2 runs (4 atoms): 96 to 286 s each on 16 vCPUs (AMD EPYC).", "r²SCAN single point of a wire, in VASP, 3 runs (4 atoms): 112 to 234 s each on 16 vCPUs (AMD EPYC, Intel Xeon).", "r²SCAN bands of a wire, in VASP (4 atoms): 627 s on 16 vCPUs (AMD EPYC).", "r²SCAN single point of a bulk crystal, in VASP (8 atoms): 1,244 s on 16 vCPUs (AMD EPYC).", "PBEsol bands of a wire, in VASP (4 atoms): 236 s on 16 vCPUs (AMD EPYC).", "PBEsol single point of a wire, in VASP (4 atoms): 27 s on 16 vCPUs (AMD EPYC).", "PBEsol single point of a bulk crystal, in VASP (8 atoms): 661 s on 16 vCPUs (AMD EPYC).", "RPBE bands of a wire, in VASP (4 atoms): 160 s on 16 vCPUs (AMD EPYC).", "RPBE single point of a wire, in VASP (4 atoms): 56 s on 16 vCPUs (AMD EPYC).", "RPBE single point of a bulk crystal, in VASP (8 atoms): 470 s on 16 vCPUs (Intel Xeon).", "PBEsol bands with spin–orbit coupling of a wire, in VASP (4 atoms): 433 s on 16 vCPUs (AMD EPYC)."]}